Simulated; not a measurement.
{"formula": "Cs2LiGdI6", "space_group": "Fm-3m", "property": "band gap", "method": {"name": "HSE06, without phonons or spin–orbit coupling, but for the values that name the coupling", "program": "dft", "known_error": "In our tests on 150 semiconductors to which it gave 1 to 4 eV, HSE06 missed the measured gap by 0.3 eV on average, and was up to about 1 eV too narrow in ionic ones."}, "notes": ["That is with the moments along c, and is only an estimate, since a magnet's band edges may be other states in the two methods.", "The remaining notes are on the crystal's structure and ground state.", "r²SCAN+rVV10 can choose the wrong magnetic order, or give one to a crystal that really has none."], "caution": "The crystal's structure or ground state is in some doubt; see the notes after the results.", "structure": {"cell": {"a": 11.901}, "sites": [["Cs", "8c", 0.25, 0.25, 0.25], ["Li", "4a", 0, 0, 0], ["Gd", "4b", 0.5, 0.5, 0.5], ["I", "24e", 0.2463, 0, 0]], "relaxed_in": "r²SCAN+rVV10", "starting_structure": "a calculated one from the Open Quantum Materials Database"}, "values": {"band_gap_eV": 3.78, "gap_type": "direct", "valence_top_at": "Γ", "conduction_bottom_at": "Γ", "least_direct_gap_eV": 3.78, "band_gap_with_spin_orbit_eV": 3.42}, "ground_state": {"method": "r²SCAN+rVV10", "program": "dft", "energy_above_hull_meV_per_atom": 1, "band_gap_eV": 2.53, "band_gap_with_spin_orbit_eV": 2.17, "magnetic_order": "ferromagnetic", "kind_of_order_is_decided_in_this_method": false}, "notes_on_the_results": {"notes": ["Both edges belong to the majority spin.", "The gap with spin–orbit coupling is HSE06's, less the 0.36 eV that the coupling takes from the gap in r²SCAN+rVV10 on this structure.", "The remaining notes are on the crystal's structure and ground state.", "The magnetic order is undecided, since the lowest states are too close to rank with confidence. The spins lie 8.4 Å or more apart and hardly couple, so they would be paramagnetic at all but the lowest temperatures."]}, "run_times": {"this_property": ["HSE06 single point with band energies (10 atoms, 16 k-points, bands at 2 k-points, spin-polarised): 35 s on 16 vCPUs (Intel Xeon)."]}}